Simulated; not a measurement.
{"formula": "LiHg2I", "space_group": "Cmcm", "property": "relaxed structure and formation energy", "method": {"name": "r²SCAN+rVV10", "program": "our DFT code", "known_error": "On layered crystals in our tests, it missed measured formation enthalpies by 0.08 eV per atom and volumes by 1.9% on average. Its competing phases and elements may have used any of our builds. Put on one zero, their energies agreed within 0.13 meV per atom in nine of ten, but about one magnetic run in fifty ended in another state."}, "notes": ["DFT took every step of the relaxation. No distortion of lower symmetry was looked for, except any that an order of spins or orbitals brings, so the crystal may be unstable against one.", "The values with spin–orbit coupling rest on a further run, with no atom moved. All the others leave it out. In our tests on six compounds, our DFT code and VASP differed by 0.01 eV per atom on average in the coupling's effect on the formation energy.", "The hull is built from a list of measured and predicted phases of these elements, in the same method. Most of those were relaxed by a learned potential and then loosely by DFT, which in a few left the potential's cell as it was.", "The states at the Fermi level are averaged over about 0.1 eV.", "A label such as Hg1 counts that element's sites, in the structure's order.", "The formation energy is relative to bcc Li, solid Hg and solid I₂.", "Our list of phases has no other structure of this formula, so none was compared."], "caution": "Some of these results are doubtful; see the notes after them.", "values": {"formation_energy_eV_per_atom": -0.601, "energy_above_hull_meV_per_atom": 81, "cohesive_energy_eV_per_atom": 1.74, "band_gap_eV": 0.0, "states_at_fermi_level_per_eV_per_atom": 0.1, "unenhanced_sommerfeld_coefficient_mJ_per_K2_per_mol_of_atoms": 0.23, "density_g_per_cm3": 7.9, "volume_Å3_per_atom": 28.11, "magnetic_order": "none", "formation_energy_with_spin_orbit_eV_per_atom": -0.586, "band_gap_with_spin_orbit_eV": 0.0, "states_at_fermi_level_with_spin_orbit_per_eV_per_atom": 0.1, "dimensions_of_bonding": 2, "is_polar": false, "nearest_neighbours_Å": {"Li–I": 2.85, "Hg–Hg": 2.97}, "neighbours": {"Li": "5 I (1 at 2.85 and 4 at 2.95 Å) [LiI₅ square pyramid]", "Hg1": "6 Hg (4 at 2.97 and 2 at 3.21 Å)", "Hg2": "4 Hg at 2.97 Å [square]", "I": "5 Li (1 at 2.85 and 4 at 2.95 Å)"}, "shortest_distances_of_other_pairs_Å": {"Li–Li": 3.86}, "lowest_mixture_of_other_formulas": [{"formula": "LiI", "space_group": "Fm-3m", "share_of_atoms": 0.5, "formation_energy_eV_per_atom": -1.365, "structure_is_from": "the Materials Project"}, {"formula": "Hg", "share_of_atoms": 0.5}], "energy_above_that_mixture_meV_per_atom": 81}, "structure": {"cell": {"a": 4.193, "b": 26.152, "c": 4.102}, "sites": [["Li", "4c", 0, 0.2019, 0.25], ["Hg", "4c", 0, 0.5473, 0.25], ["Hg", "4c", 0, 0.9343, 0.25], ["I", "4c", 0, 0.3107, 0.25]], "relaxed_in": "r²SCAN+rVV10", "before_relaxation": {"source": "a calculated one from the Alexandria database", "space_group": "Cmcm", "cell": {"a": 4.073, "b": 33.939, "c": 4.073}, "sites": [["Li", "4c", 0, 0.2155, 0.25], ["Hg", "4c", 0, 0.5398, 0.25], ["Hg", "4c", 0, 0.9071, 0.25], ["I", "4c", 0, 0.2991, 0.25]]}}, "notes_on_the_results": {"notes": ["The crystal's relaxation moved far from the starting structure.", "Through its 5 I, Li shares edges with 8 Li, and corners with 4 Li (Li–I–Li 167°). That count leaves out Hg.", "The strongest bonds, judged by their lengths, form layers, and the shortest contact between those is Hg–I at 3.85 Å.", "Started from a learned potential's guess instead, DFT relaxes the crystal into another form, which isn't clearly lower.", "No lower state came from starting with parallel spins."]}, "run_times": {"relaxation_and_ground_state": ["The learned potential PET-MAD, first guess at the structure, which DFT may not use (8 atoms): 14 s on 4 vCPUs (AMD EPYC).", "Our DFT code, r²SCAN+rVV10 single point, 6 runs (8 atoms): from 13 s (144 k-points, light settings) to 23 s (144 k-points, spin-polarised, light settings) on 4 vCPUs (Intel Xeon), summing to 1.9 min.", "Our DFT code, r²SCAN+rVV10 single point, 2 runs (8 atoms, 243 k-points, spin-polarised, light settings): 8 to 11 s each on 16 vCPUs (Intel Xeon).", "Our DFT code, r²SCAN+rVV10 relaxation, 4 runs (8 atoms): from 14 s (168 k-points, 7 steps) to 36 s (384 k-points, 8 steps) on 16 vCPUs (Intel Xeon), summing to 1.7 min.", "Our DFT code, r²SCAN+rVV10 relaxation, 2 runs (8 atoms): 20 s (25 k-points, 9 steps) and 30 s (80 k-points, 7 steps) on 4 vCPUs (Intel Xeon).", "Our DFT code, r²SCAN+rVV10 single point with band energies (8 atoms, 196 k-points, bands at 179 k-points): 27 s on 16 vCPUs (Intel Xeon).", "Our DFT code, r²SCAN+rVV10 single point with density of states (8 atoms, 100 k-points, 800-point k-mesh for the density of states): 13 s on 16 vCPUs (Intel Xeon).", "Our DFT code, r²SCAN+rVV10+SOC single point with density of states (8 atoms, 100 k-points, 800-point k-mesh for the density of states): 39 s on 16 vCPUs (Intel Xeon).", "Together these used 65 vCPU-minutes."]}}